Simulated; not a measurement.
{"formula": "Cu7Zn", "space_group": "Fm-3m", "property": "Bader charges", "method": {"name": "r²SCAN, with Bader's analysis of the density", "program": "our DFT code", "known_error": "In our tests on over 100 crystals, our DFT code's and VASP's mean charges of an element differed by 0.01 e in the median, and by about 0.3 e at most, in perchlorates, where our DFT code's match a calculation with all the electrons."}, "notes": ["A Bader charge is not an oxidation state: in a salt it's usually smaller, and in an alloy it also counts how the atoms share the space.", "Our own script averages the atoms' charges, and gives any maximum of the density on a bond between two like atoms of a non-metal or metalloid to those atoms.", "Electrons between the atoms, as in an electride, count as an atom's unless the density has a maximum there."], "values": {"mean_charges_e": {"Cu": -0.03, "Zn": 0.23}, "mean_basin_volumes_Å3": {"Cu": 11.7, "Zn": 11.5}}, "structure": {"cell": {"a": 7.201}, "sites": [["Cu", "4a", 0, 0, 0], ["Cu", "24d", 0, 0.25, 0.25], ["Zn", "4b", 0.5, 0.5, 0.5]], "relaxed_in": "r²SCAN", "starting_structure": "a calculated one from the Alexandria database"}, "ground_state": {"method": "r²SCAN", "program": "our DFT code", "energy_above_hull_meV_per_atom": 1, "magnetic_order": "none"}, "run_times": {"this_property": ["Our DFT code, r²SCAN single point with Bader charges (8 atoms, 1,024 k-points): 13 s on 4 vCPUs (AMD EPYC)."]}}